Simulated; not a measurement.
{"series": "Permittivity and gap: Ruddlesden–Popper Srₙ₊₁TiₙO₃ₙ₊₁, as a (001) film clamped to the lattice of SrMoO₃", "what_changes": "n", "about": "These values are gathered from the members' own records, and the series may have further members that aren't given here. A pair of members is compared in the methods that have both. The methods disagree on it if two put it in opposite orders, each by more than any stated margin, and it's otherwise too close to tell if one is within that margin. Signs are counted likewise. A percentage is null where the mean size is within the margin. Agreement between methods doesn't show that they're right.", "quantities": [{"quantity": "1000 over the static permittivity normal to the film", "methods_and_checks": [{"for": ["1", "2", "3", "4"], "about": "DFT in VASP at 0 K, in small ordered cells, from structures that the learned potential PET-MAD proposed. Each functional has its own relaxations. A ferroelectric cell's permittivity is that of one frozen domain. So a dopant or strain that makes it more polar can lower it here, and yet raise it at room temperature, by bringing the Curie point nearer. No such permittivity has a check against measurements. Of the checks against measurements that bear on such cells, r²SCAN+rVV10 passed 2 and missed 3, as the members' records say."}, {"for": ["∞, the perovskite"], "about": "DFT in VASP at 0 K, in small ordered cells, from structures that the learned potential PET-MAD proposed. Each functional has its own relaxations. A ferroelectric cell's permittivity is that of one frozen domain. So a dopant or strain that makes it more polar can lower it here, and yet raise it at room temperature, by bringing the Curie point nearer. No such permittivity has a check against measurements. Of the checks against measurements that bear on such cells, r²SCAN+rVV10 passed 2 and missed 3, as the members' records say. Undoped SrTiO₃ is slightly ferroelectric here in r²SCAN+rVV10 and PBEsol, but not in the LDA, so a change that undoes this can raise its permittivity. The real crystal isn't polar even when cold, because of its ions' quantum motion, which is left out here."}], "agreement": {"margin": 0.6, "all methods": {"on_each_pair's_order": {"agree": 10, "disagree": 0}}, "PBEsol against r²SCAN+rVV10": {"on_each_pair's_order": {"agree": 10, "disagree": 0}, "mean_difference": -1.9, "mean_absolute_difference_as_percent_of_the_mean_size": 5.6}}}, {"quantity": "1000 over the mean static permittivity"}, {"quantity": "the permittivity between fields of ±1 MV/cm normal to the film", "methods_and_checks": ["DFT in VASP at 0 K, in small ordered cells, from structures that the learned potential PET-MAD proposed. Each functional has its own relaxations. Of the checks against measurements that bear on such cells, r²SCAN+rVV10 passed none and missed 1, as the members' records say."], "agreement": {"margin": 2.9, "all methods": {"on_each_pair's_order": {"agree": 10, "disagree": 0}}, "PBEsol against r²SCAN+rVV10": {"on_each_pair's_order": {"agree": 10, "disagree": 0}, "mean_difference": 4.4, "mean_absolute_difference_as_percent_of_the_mean_size": 10.2}}}, {"quantity": "the gap, in eV", "methods_and_checks": ["DFT in VASP at 0 K, in small ordered cells, from structures that the learned potential PET-MAD proposed. Each functional has its own relaxations, but for the hybrids and any G₀W₀, which are on the r²SCAN+rVV10 structures. Of the checks against measurements that bear on such cells, HSE06 passed 1 and missed none, as the members' records say."], "agreement": {"margin": 0.02, "all methods": {"on_each_pair's_order": {"agree": 2, "disagree": 6, "too_close_to_tell": 2}}, "PBEsol against r²SCAN+rVV10": {"on_each_pair's_order": {"agree": 7, "disagree": 0, "too_close_to_tell": 3}, "mean_difference": -0.342, "mean_absolute_difference_as_percent_of_the_mean_size": 14.2}, "HSE06 against r²SCAN+rVV10": {"on_each_pair's_order": {"agree": 7, "disagree": 0, "too_close_to_tell": 3}, "mean_difference": 1.14, "mean_absolute_difference_as_percent_of_the_mean_size": 47.0}, "dielectric-dependent hybrid against r²SCAN+rVV10": {"on_each_pair's_order": {"agree": 2, "disagree": 4, "too_close_to_tell": 4}, "mean_difference": 1.27, "mean_absolute_difference_as_percent_of_the_mean_size": 52.6}}}]}